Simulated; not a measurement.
{"formula": "YMg2Pd9", "space_group": "R-3m", "property": "plasma frequency and Fermi velocity", "method": {"name": "r²SCAN", "program": "The DFT code and BoltzTraP2 26.3.1", "known_error": "In our tests on 28 metals, its plasma frequencies missed the measured ones by 13% in the median and were mostly too high, most of all in the magnets Fe and FeSn, at 1.7 and 2.6 times the measured."}, "notes": ["BoltzTraP2 interpolated the bands from 6228 irreducible k-points. The sums over the Fermi surface are at 300 K, without spin–orbit coupling. The plasma frequency is Drude's, unscreened. All electrons are taken to have one mean free path λ, which isn't calculated. Correlations that make electrons heavier are left out."], "caution": "The crystal's structure or ground state is in some doubt; see the notes after the results.", "values": {"plasma_frequency_eV": 3.76, "rms_fermi_velocity_1e5_m_per_s": 3.46, "resistivity_times_mean_free_path_1e-16_ohm_m2": 13.8, "lowest_plasma_frequency_eV": 3.07, "highest_plasma_frequency_eV": 4.07, "resistivity_times_mean_free_path_along_best_axis_1e-16_ohm_m2": 12.6, "resistivity_times_mean_free_path_along_worst_axis_1e-16_ohm_m2": 17.1}, "structure": {"cell": {"a": 5.223, "c": 26.269}, "sites": [["Y", "3a", 0, 0, 0], ["Mg", "6c", 0, 0, 0.1441], ["Pd", "3b", 0, 0, 0.5], ["Pd", "6c", 0, 0, 0.3335], ["Pd", "18h", 0.1649, 0.8351, 0.247]], "relaxed_in": "r²SCAN", "starting_structure": "a guess, made by putting other elements into a known structure and scaling its cell"}, "ground_state": {"method": "r²SCAN", "program": "dft", "energy_above_hull_meV_per_atom": 141, "magnetic_order": "none"}, "notes_on_the_results": {"notes": ["The plasma frequency is 4.07 eV in the ab plane and 3.07 along c, with a root mean square of 3.76. On their own k-mesh, these sums have 0.78 states per eV and atom at the Fermi level.", "The resistivity times λ is 12.6 × 10⁻¹⁶ Ω m² in the ab plane and 17.1 along c, with a harmonic mean of 13.8.", "The remaining notes are on the crystal's structure and ground state.", "Another structure of this formula, one from Alexandria in space group P4/mmm, lies 123 meV per atom below the crystal."]}, "run_times": {"this_property": ["r²SCAN single point with band energies (12 atoms, 256 k-points, bands at 48 k-points): 23 s on 4 vCPUs (Intel Xeon).", "r²SCAN single point with band energies, 19 runs (12 atoms, 256 k-points): from 9 s (bands at 132 k-points) to 44 s (bands at 709 k-points) on 16 vCPUs, summing to 9.0 min.", "BoltzTraP2, band interpolation and Boltzmann transport, 5 runs (12 atoms, 9 bands): from 4 s (48 irreducible k-points) to 26 s (2,128 irreducible k-points) on 4 vCPUs (AMD EPYC), summing to 45 s.", "BoltzTraP2, band interpolation and Boltzmann transport (12 atoms, 9 bands, 6,228 irreducible k-points): 2.2 min on 32 vCPUs (Intel Xeon).", "Together these used 3.7 vCPU-hours."]}}